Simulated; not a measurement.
{"material": "amorphous Zn₅₄Ga₄₆ oxide", "family": "amorphous oxide semiconductors", "design": {"base": "Zn", "second": "Ga", "second_percent": 46, "third": null, "third_percent": 0, "fourth": null, "fourth_percent": 0}, "nominal_atomic_percent": {"Ga": 20.63, "O": 55.16, "Zn": 24.22}, "method": "One cell of this glass, which learned potentials quenched from the melt and DFT then relaxed. One cell's values scatter about the glass's. Springs kept the hot anions from pairing. So fast a quench leaves more disorder than a real glass has, and the composition may really crystallise or unmix. VASP then calculated the cells in r²SCAN+rVV10 at one k-point, without spin. A learned potential proposes how the ions follow a strain or a field, and directions in which it slides are pinned. That can leave one cell's modulus a fifth too high. The moduli are Voigt's averages, an upper bound. Neighbours are counted within 1.32 times the cation's usual distance to its three nearest anions, and their means are over the cations. The mean bond length averages each kind of bond's median. The formation energy is from the elements' crystals and molecules, with no correction. The electrons' responses are plain r²SCAN's. The spectrum is of independent electrons on a finer mesh, with the empty bands raised by HSE06's shift. Tauc's line is fitted where α is 30,000 to 200,000 per cm, and no gap is given where it ends well below the cells' lowest transitions. The index is at 633 nm, from ε∞ in a finite field, with that spectrum's dispersion.", "check_against_measurements": {"summary": "Against measurements on dense films and bulk glasses of oxides and oxynitrides, this method's mean error, and its root-mean-square error in a change, were: density 1% low and 5% (45 cases); Young's modulus 18% low and 21% (29 cases); index 1% high and 3% (34 cases); dielectric constant κ 3% low and 37% (76 cases); Tauc gap 13% low and 23% (31 cases, and 1 with no value). Over amorphous materials of all sorts, they were 1% high and 2% for 50 bond lengths, and 1% high and 13% for 53 coordination numbers. No formation energy or thermal conductivity was compared.", "properties": {"density": {"bar": "met", "least_change_taken_as_resolved": "12%"}, "Young's modulus": {"bar": "missed, with an error in a change of 21% (23% among films), against a bar of 11% and 64% for predicting no change", "least_change_taken_as_resolved": "26%"}, "refractive index": {"bar": "missed, with an error in a change of 4.1% among films, against a bar of 3.5% and 19% for predicting no change", "least_change_taken_as_resolved": "7%"}, "dielectric constant κ": {"bar": "missed, with an error in a change of 37% (45% among films), against a bar of 15% and 90% for predicting no change", "least_change_taken_as_resolved": "57%"}, "mean bond length": {"bar": "missed, with an error in a change of 2.7% among films, against a bar of 2% and 22% for predicting no change", "least_change_taken_as_resolved": "4%"}, "mean coordination number": {"bar": "missed, with an error in a change of 13% (15% among films), against a bar of 10% and 69% for predicting no change", "least_change_taken_as_resolved": "17%"}}}, "atoms_in_the_cell": {"Ga": 20, "O": 54, "Zn": 24}, "density_g_per_cm3": 5.368, "youngs_modulus_gpa": 100.575, "mean_coordination": 4.227, "mean_bond_length_angstrom": 1.926, "formation_energy_ev_per_atom": -1.807, "bulk_modulus_gpa": 96.332, "shear_modulus_gpa": 37.924, "failures": [], "structure_from_the_learned_potential": {"cubic_cell_side_angstrom": 10.61, "positions_angstrom": {"Ga": [[4.141, 6.762, 1.098], [7.297, 7.669, 1.826], [9.969, 0.801, 6.415], [8.254, 10.179, 3.864], [5.907, 6.888, 6.374], [0.501, 0.747, 9.169], [0.128, 6.819, 9.295], [0.627, 10.273, 3.472], [2.13, 7.707, 4.279], [1.055, 4.202, 0.05], [0.233, 3.951, 4.955], [7.064, 0.434, 8.252], [5.973, 4.209, 4.382], [3.768, 2.966, 9.574], [4.778, 2.427, 6.946], [2.193, 4.8, 2.768], [6.137, 8.203, 9.451], [4.649, 10.035, 5.995], [1.772, 8.66, 10.553], [5.471, 1.26, 3.528]], "O": [[2.913, 8.187, 1.303], [10.558, 8.023, 0.165], [1.565, 3.34, 3.773], [9.2, 3.069, 1.91], [1.021, 0.47, 5.174], [7.641, 4.372, 3.717], [2.129, 0.426, 2.657], [7.244, 1.123, 3.969], [4.744, 6.957, 10.015], [3.308, 9.514, 7.173], [6.128, 3.259, 5.945], [5.188, 3.636, 8.56], [4.147, 6.272, 7.08], [0.404, 2.127, 7.911], [2.552, 5.94, 4.147], [0.113, 10.184, 7.735], [9.647, 0.218, 2.775], [5.835, 8.663, 5.788], [8.649, 6.451, 2.194], [0.945, 5.342, 1.532], [9.738, 0.312, 10.293], [6.599, 4.347, 0.491], [1.856, 7.471, 9.123], [5.048, 3.057, 3.255], [5.574, 7.123, 2.186], [10.299, 5.656, 4.493], [4.093, 2.136, 0.541], [8.401, 1.275, 7.322], [2.01, 10.45, 10.057], [0.903, 2.357, 0.222], [7.623, 9.276, 8.381], [4.231, 0.837, 4.854], [6.86, 1.429, 9.795], [3.343, 1.752, 8.232], [8.16, 4.067, 8.062], [0.689, 4.554, 6.7], [3.318, 3.271, 6.049], [7.815, 6.812, 5.911], [0.741, 8.394, 3.255], [9.724, 7.131, 7.791], [2.457, 4.228, 9.383], [5.149, 9.757, 9.704], [9.15, 9.893, 5.457], [7.345, 8.708, 3.34], [9.599, 2.583, 5.308], [5.175, 0.094, 2.142], [3.628, 5.03, 1.586], [1.523, 7.775, 6.039], [10.374, 5.058, 9.645], [5.349, 5.885, 4.829], [7.486, 8.245, 0.138], [3.637, 8.752, 4.182], [5.561, 0.69, 7.149], [6.486, 6.782, 8.19]], "Zn": [[3.554, 5.146, 5.6], [7.899, 2.886, 6.46], [3.574, 9.678, 2.461], [0.143, 6.439, 6.229], [9.736, 1.516, 1.106], [8.095, 4.594, 1.654], [10.055, 3.783, 8.155], [5.452, 7.943, 3.932], [8.443, 6.105, 4.213], [4.923, 5.537, 8.779], [8.553, 2.54, 3.6], [1.995, 3.26, 7.534], [2.328, 1.316, 0.991], [1.469, 9.679, 6.516], [10.528, 7.011, 2.0], [8.175, 5.933, 7.732], [2.518, 1.786, 4.551], [8.934, 9.263, 10.015], [8.445, 8.605, 6.709], [5.619, 0.59, 0.366], [3.677, 10.535, 8.801], [5.084, 3.724, 1.437], [2.899, 7.593, 7.543], [7.017, 3.338, 9.524]]}}, "structure_relaxed_by_dft": {"cubic_cell_side_angstrom": 10.579, "positions_angstrom": {"Ga": [[4.118, 6.738, 1.079], [7.275, 7.65, 1.814], [9.962, 0.813, 6.424], [8.221, 10.158, 3.87], [5.901, 6.863, 6.361], [0.516, 0.762, 9.162], [0.12, 6.79, 9.287], [0.614, 10.263, 3.487], [2.133, 7.694, 4.277], [1.037, 4.186, 0.044], [0.23, 3.957, 4.924], [7.042, 0.428, 8.239], [5.951, 4.213, 4.353], [3.734, 2.945, 9.541], [4.744, 2.404, 6.907], [2.194, 4.78, 2.742], [6.126, 8.176, 9.412], [4.624, 9.989, 5.975], [1.752, 8.633, 10.547], [5.448, 1.277, 3.536]], "O": [[2.893, 8.155, 1.335], [10.513, 8.002, 0.186], [1.556, 3.326, 3.741], [9.207, 3.083, 1.875], [1.027, 0.476, 5.189], [7.626, 4.349, 3.689], [2.128, 0.442, 2.676], [7.222, 1.142, 3.985], [4.703, 6.951, 9.957], [3.303, 9.465, 7.176], [6.091, 3.263, 5.918], [5.167, 3.601, 8.531], [4.149, 6.236, 7.059], [0.394, 2.112, 7.855], [2.574, 5.934, 4.106], [0.112, 10.133, 7.748], [9.607, 0.24, 2.769], [5.849, 8.643, 5.788], [8.625, 6.434, 2.187], [0.928, 5.332, 1.521], [9.699, 0.303, 10.258], [6.591, 4.356, 0.459], [1.853, 7.428, 9.128], [5.003, 3.066, 3.233], [5.551, 7.092, 2.17], [10.288, 5.671, 4.447], [4.084, 2.116, 0.54], [8.37, 1.277, 7.301], [2.018, 10.418, 10.057], [0.905, 2.326, 0.176], [7.595, 9.233, 8.345], [4.217, 0.862, 4.873], [6.862, 1.423, 9.792], [3.295, 1.736, 8.196], [8.123, 4.045, 8.006], [0.662, 4.555, 6.678], [3.288, 3.27, 6.014], [7.812, 6.777, 5.893], [0.729, 8.385, 3.27], [9.693, 7.132, 7.78], [2.435, 4.228, 9.338], [5.15, 9.738, 9.685], [9.145, 9.868, 5.444], [7.322, 8.679, 3.34], [9.575, 2.579, 5.28], [5.173, 0.088, 2.161], [3.609, 4.995, 1.534], [1.539, 7.735, 6.042], [10.297, 5.026, 9.622], [5.343, 5.897, 4.794], [7.473, 8.214, 0.128], [3.645, 8.754, 4.211], [5.538, 0.681, 7.14], [6.479, 6.735, 8.175]], "Zn": [[3.538, 5.14, 5.576], [7.867, 2.866, 6.392], [3.566, 9.652, 2.463], [0.128, 6.439, 6.21], [9.685, 1.501, 1.092], [8.088, 4.593, 1.625], [10.007, 3.756, 8.125], [5.441, 7.912, 3.924], [8.417, 6.089, 4.191], [4.926, 5.497, 8.758], [8.552, 2.532, 3.562], [1.975, 3.27, 7.497], [2.326, 1.307, 1.0], [1.463, 9.633, 6.527], [10.497, 6.993, 2.031], [8.17, 5.91, 7.716], [2.502, 1.786, 4.537], [8.926, 9.217, 9.95], [8.427, 8.578, 6.681], [5.615, 0.586, 0.387], [3.67, 10.501, 8.79], [5.09, 3.71, 1.408], [2.908, 7.551, 7.562], [7.011, 3.322, 9.474]]}}, "run_times": ["melt and quench on the learned potential PET-MAD-S 1.6, 6 runs (96 to 98 atoms): 5,870 to 8,050 s each on 4 vCPUs (AMD EPYC).", "r²SCAN+rVV10 relaxation in VASP, 6 runs (96 to 98 atoms): 493 to 1,721 s each on 16 vCPUs (AMD EPYC, Intel Xeon).", "r²SCAN response to a field in VASP, 4 runs (96 to 98 atoms): 1,441 to 2,822 s each on 16 vCPUs (AMD EPYC, Intel Xeon).", "r²SCAN+rVV10 force constants in VASP, 4 runs (96 to 98 atoms): 959 to 1,978 s each on 16 vCPUs (AMD EPYC, Intel Xeon).", "r²SCAN+rVV10 elastic constants in VASP, 6 runs (96 to 98 atoms): 1,731 to 2,816 s each on 16 vCPUs (AMD EPYC, Intel Xeon).", "HSE06 levels in VASP, 4 runs (96 to 98 atoms): 279 to 593 s each on 16 vCPUs (AMD EPYC).", "r²SCAN optical spectrum in VASP, 4 runs (96 to 98 atoms): 1,419 to 2,375 s each on 16 vCPUs (AMD EPYC, Intel Xeon)."]}